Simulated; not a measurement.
{"formula": "SrPd2As2", "space_group": "I4/mmm", "property": "Bader charges", "method": {"name": "r²SCAN, with Bader's analysis of the density", "program": "our DFT code", "known_error": "In our tests on over 100 crystals, our DFT code's and VASP's mean charges of an element differed by 0.01 e in the median, and by about 0.3 e at most, in perchlorates, where our DFT code's match a calculation with all the electrons."}, "notes": ["A Bader charge is not an oxidation state: in a salt it's usually smaller, and in an alloy it also counts how the atoms share the space.", "Our own script averages the atoms' charges, and gives any maximum of the density on a bond between two like atoms of a non-metal or metalloid to those atoms.", "Electrons between the atoms, as in an electride, count as an atom's unless the density has a maximum there.", "The remaining notes are on the crystal's structure and ground state.", "A crystal with this formula and space group has been made, but this one began from another, predicted structure, and needn't have the same arrangement of atoms."], "caution": "The crystal's structure or ground state is in some doubt; see the notes after the results.", "values": {"mean_charges_e": {"Sr": 1.46, "Pd": -0.37, "As": -0.36}, "mean_basin_volumes_Å3": {"Sr": 18.7, "Pd": 20.9, "As": 22.1}}, "structure": {"cell": {"a": 4.72, "c": 9.391}, "sites": [["Sr", "2a", 0, 0, 0], ["Pd", "4e", 0, 0, 0.349], ["As", "4d", 0, 0.5, 0.25]], "relaxed_in": "r²SCAN", "starting_structure": "a calculated one from the Alexandria database"}, "ground_state": {"method": "r²SCAN", "program": "our DFT code", "energy_above_hull_meV_per_atom": 106, "magnetic_order": "none"}, "notes_on_the_results": {"notes": ["The remaining notes are on the crystal's structure and ground state.", "Another structure of this formula, one from the Materials Project in space group I4/mmm too but with its atoms arranged differently, lies 106 meV per atom below the crystal."]}, "run_times": {"this_property": ["Our DFT code, r²SCAN single point with Bader charges (5 atoms, 864 k-points): 15 s on 4 vCPUs (AMD EPYC)."]}}